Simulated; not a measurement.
{"series": "The ions of HfCp₃₋ₙBrₙ, in the gas", "what_changes": "the number of Cp ligands that Br replaces, n", "about": "These values are gathered from the members' own records, and the series may have further members that aren't given here. A pair of members is compared in the methods that have both. The methods disagree on it if two put it in opposite orders, each by more than any stated margin, and it's otherwise too close to tell if one is within that margin. Signs are counted likewise. A percentage is null where the mean size is within the margin. Agreement between methods doesn't show that they're right.", "quantities": [{"quantity": "the vertical ionisation energy, in eV", "methods_and_checks": ["Single points in PySCF, in a triple-zeta basis with diffuse functions (quadruple zeta for CCSD(T)), on ωB97X-D3(BJ) structures, with a shared spin–orbit shift and, unless the value is vertical, zero-point energy. A member may never have been made. The check that follows covers only the members that are marked as within it. On 24 measured vertical ionisation energies of transition metals' compounds (d⁰ and d¹⁰ halides and oxides, metallocenes and two carbonyls), ωB97M-V is off by a mean of 0.22 eV (2.3%), which passes the limit of 5% that was set beforehand, as do its trends."], "members": [{"member": "HfCp2Br", "ωB97M-V": 5.93, "PBE0-D3(BJ)": 5.95, "r²SCAN-D4": 6.04, "B2GP-PLYP-D3(BJ)": 5.88}, {"member": "HfCpBr2", "ωB97M-V": 6.77, "PBE0-D3(BJ)": 6.76, "r²SCAN-D4": 6.84, "B2GP-PLYP-D3(BJ)": 6.7, "CCSD(T)": 6.76}, {"member": "HfBr3", "ωB97M-V": 7.84, "PBE0-D3(BJ)": 7.8, "r²SCAN-D4": 7.85, "B2GP-PLYP-D3(BJ)": 7.73, "CCSD(T)": 7.77}], "agreement": {"margin": 0.05, "all methods": {"on_each_member's_sign": {"agree": 3, "disagree": 0}, "on_each_pair's_order": {"agree": 3, "disagree": 0}}, "PBE0-D3(BJ) against ωB97M-V": {"on_each_member's_sign": {"agree": 3, "disagree": 0}, "on_each_pair's_order": {"agree": 3, "disagree": 0}, "mean_difference": -0.01, "mean_absolute_difference_as_percent_of_the_mean_size": 0.3, "mean_absolute_difference_in_changes_between_members_as_percent_of_their_mean_size": 3.1}, "r²SCAN-D4 against ωB97M-V": {"on_each_member's_sign": {"agree": 3, "disagree": 0}, "on_each_pair's_order": {"agree": 3, "disagree": 0}, "mean_difference": 0.0633, "mean_absolute_difference_as_percent_of_the_mean_size": 0.9, "mean_absolute_difference_in_changes_between_members_as_percent_of_their_mean_size": 5.2}, "B2GP-PLYP-D3(BJ) against ωB97M-V": {"on_each_member's_sign": {"agree": 3, "disagree": 0}, "on_each_pair's_order": {"agree": 3, "disagree": 0}, "mean_difference": -0.0767, "mean_absolute_difference_as_percent_of_the_mean_size": 1.1, "mean_absolute_difference_in_changes_between_members_as_percent_of_their_mean_size": 3.1}, "CCSD(T) against ωB97M-V": {"on_each_member's_sign": {"agree": 2, "disagree": 0}, "on_each_pair's_order": {"agree": 1, "disagree": 0}, "mean_difference": -0.04, "mean_absolute_difference_as_percent_of_the_mean_size": 0.5, "mean_absolute_difference_in_changes_between_members_as_percent_of_their_mean_size": 5.6}}}, {"quantity": "the adiabatic ionisation energy, in eV", "methods_and_checks": ["Single points in PySCF, in a triple-zeta basis with diffuse functions (quadruple zeta for CCSD(T)), on ωB97X-D3(BJ) structures, with a shared spin–orbit shift and, unless the value is vertical, zero-point energy. A member may never have been made. Each ion has the lowest form that any start reached. Other isomers weren't searched for, and may lie lower. The check that follows covers only the members that are marked as within it. On 23 measured adiabatic ionisation energies of transition metals' compounds (small oxides, carbonyls, Cp compounds and three monofluorides), ωB97M-V is off by a mean of 0.22 eV (2.9%), which passes the limit of 5% that was set beforehand, as do its trends."], "members": [{"member": "HfCp2Br", "ωB97M-V": 5.9, "PBE0-D3(BJ)": 5.91, "r²SCAN-D4": 6.0, "B2GP-PLYP-D3(BJ)": 5.86}, {"member": "HfCpBr2", "ωB97M-V": 6.69, "PBE0-D3(BJ)": 6.67, "r²SCAN-D4": 6.75, "B2GP-PLYP-D3(BJ)": 6.64, "CCSD(T)": 6.71}, {"member": "HfBr3", "ωB97M-V": 7.61, "PBE0-D3(BJ)": 7.54, "r²SCAN-D4": 7.57, "B2GP-PLYP-D3(BJ)": 7.51, "CCSD(T)": 7.6}], "agreement": {"margin": 0.05, "all methods": {"on_each_member's_sign": {"agree": 3, "disagree": 0}, "on_each_pair's_order": {"agree": 3, "disagree": 0}}, "PBE0-D3(BJ) against ωB97M-V": {"on_each_member's_sign": {"agree": 3, "disagree": 0}, "on_each_pair's_order": {"agree": 3, "disagree": 0}, "mean_difference": -0.0267, "mean_absolute_difference_as_percent_of_the_mean_size": 0.5, "mean_absolute_difference_in_changes_between_members_as_percent_of_their_mean_size": 4.7}, "r²SCAN-D4 against ωB97M-V": {"on_each_member's_sign": {"agree": 3, "disagree": 0}, "on_each_pair's_order": {"agree": 3, "disagree": 0}, "mean_difference": 0.04, "mean_absolute_difference_as_percent_of_the_mean_size": 1.0, "mean_absolute_difference_in_changes_between_members_as_percent_of_their_mean_size": 8.2}, "B2GP-PLYP-D3(BJ) against ωB97M-V": {"on_each_member's_sign": {"agree": 3, "disagree": 0}, "on_each_pair's_order": {"agree": 3, "disagree": 0}, "mean_difference": -0.0633, "mean_absolute_difference_as_percent_of_the_mean_size": 0.9, "mean_absolute_difference_in_changes_between_members_as_percent_of_their_mean_size": 3.5}, "CCSD(T) against ωB97M-V": {"on_each_member's_sign": {"agree": 2, "disagree": 0}, "on_each_pair's_order": {"agree": 1, "disagree": 0}, "mean_difference": 0.005, "mean_absolute_difference_as_percent_of_the_mean_size": 0.2, "mean_absolute_difference_in_changes_between_members_as_percent_of_their_mean_size": 3.3}}}, {"quantity": "the adiabatic electron affinity, in eV", "methods_and_checks": ["Single points in PySCF, in a triple-zeta basis with diffuse functions (quadruple zeta for CCSD(T)), on ωB97X-D3(BJ) structures, with a shared spin–orbit shift and, unless the value is vertical, zero-point energy. A member may never have been made. Each ion has the lowest form that any start reached. Other isomers weren't searched for, and may lie lower. The check that follows covers only the members that are marked as within it. On 36 measured adiabatic electron affinities of transition metals' compounds (mostly oxides and carbonyls, with only two halides), ωB97M-V is off by a mean of 0.20 eV (9.8%), which passes the limit of 12% that was set beforehand, as do its trends."], "members": [{"member": "HfCp2Br", "ωB97M-V": 0.46, "PBE0-D3(BJ)": 0.47, "r²SCAN-D4": 0.51, "B2GP-PLYP-D3(BJ)": 0.55}, {"member": "HfCpBr2", "note": "The methods disagree on the spin of HfCpBr2⁻: the triplet is lower in PBE0-D3(BJ) and r²SCAN-D4, by up to 0.10 eV. The relaxed HfCpBr2⁻ is taken as the singlet in every method.", "ωB97M-V": 0.82, "PBE0-D3(BJ)": 0.77, "r²SCAN-D4": 0.75, "B2GP-PLYP-D3(BJ)": 0.86, "CCSD(T)": 0.94}, {"member": "HfBr3", "ωB97M-V": 1.38, "PBE0-D3(BJ)": 1.23, "r²SCAN-D4": 1.21, "B2GP-PLYP-D3(BJ)": 1.36, "CCSD(T)": 1.5}], "agreement": {"margin": 0.05, "all methods": {"on_each_member's_sign": {"agree": 3, "disagree": 0}, "on_each_pair's_order": {"agree": 3, "disagree": 0}}, "PBE0-D3(BJ) against ωB97M-V": {"on_each_member's_sign": {"agree": 3, "disagree": 0}, "on_each_pair's_order": {"agree": 3, "disagree": 0}, "mean_difference": -0.0633, "mean_absolute_difference_as_percent_of_the_mean_size": 7.9, "mean_absolute_difference_in_changes_between_members_as_percent_of_their_mean_size": 17.4}, "r²SCAN-D4 against ωB97M-V": {"on_each_member's_sign": {"agree": 3, "disagree": 0}, "on_each_pair's_order": {"agree": 3, "disagree": 0}, "mean_difference": -0.0633, "mean_absolute_difference_as_percent_of_the_mean_size": 10.9, "mean_absolute_difference_in_changes_between_members_as_percent_of_their_mean_size": 23.9}, "B2GP-PLYP-D3(BJ) against ωB97M-V": {"on_each_member's_sign": {"agree": 3, "disagree": 0}, "on_each_pair's_order": {"agree": 3, "disagree": 0}, "mean_difference": 0.0367, "mean_absolute_difference_as_percent_of_the_mean_size": 5.6, "mean_absolute_difference_in_changes_between_members_as_percent_of_their_mean_size": 12.0}, "CCSD(T) against ωB97M-V": {"on_each_member's_sign": {"agree": 2, "disagree": 0}, "on_each_pair's_order": {"agree": 1, "disagree": 0}, "mean_difference": 0.12, "mean_absolute_difference_as_percent_of_the_mean_size": 10.9, "mean_absolute_difference_in_changes_between_members_as_percent_of_their_mean_size": 0.0}}}, {"quantity": "the peak of the total cross section for ionisation by electrons, in Å²", "methods_and_checks": ["The binary-encounter-Bethe (BEB) model, on PySCF's Hartree–Fock orbitals with its threshold moved to DFT's ionisation energy, or on G₀W₀'s levels from ωB97X-D3(BJ). Both have core potentials beyond Ne. On 1 measured peak cross section of a transition metal's compound, BEB on Hartree–Fock's levels is off by 0.30 Å² (2.0%), but that is too few to judge."], "members": [{"member": "HfCp2Br", "BEB on Hartree–Fock's levels": 30.0, "BEB on G₀W₀'s levels": 34.0}, {"member": "HfCpBr2", "BEB on Hartree–Fock's levels": 22.4, "BEB on G₀W₀'s levels": 25.2}, {"member": "HfBr3", "BEB on Hartree–Fock's levels": 15.6, "BEB on G₀W₀'s levels": 17.2}], "agreement": {"BEB on G₀W₀'s levels against BEB on Hartree–Fock's levels": {"on_each_member's_sign": {"agree": 3, "disagree": 0}, "on_each_pair's_order": {"agree": 3, "disagree": 0}, "mean_difference": 2.8, "mean_absolute_difference_as_percent_of_the_mean_size": 12.4, "mean_absolute_difference_in_changes_between_members_as_percent_of_their_mean_size": 16.7}}}, {"quantity": "the mean static electronic polarisability, in Å³", "methods_and_checks": ["ωB97M-V without its VV10 term, in PySCF, with all electrons in x2c-TZVPPall and diffuse functions. The polarisability is the electronic part alone, from the dipole in small static fields. The check that follows covers only the members that are marked as within it. On 16 measured polarisabilities (of hydrides, halides, three metallocenes and OsO4), ωB97M-V is off by a mean of 0.31 Å³ (3.6%), which passes the limit of 6% that was set beforehand, as do its trends."], "members": [{"member": "HfCp2Br", "ωB97M-V": 23.8}, {"member": "HfCpBr2", "ωB97M-V": 19.9}, {"member": "HfBr3", "ωB97M-V": 15.9}]}]}